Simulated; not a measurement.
{"formula": "HfMoZn4", "space_group": "F-43m", "property": "relaxed structure and formation energy", "method": {"name": "r²SCAN", "program": "dft", "known_error": "On alloys and other crystals with few anions or none in our tests, it missed measured formation enthalpies by 0.05 eV per atom and volumes by 1.5% on average. Its competing phases and elements may have used one too. Put on one zero, their energies agreed within 0.13 meV per atom in nine of ten, but about one magnetic run in fifty ended in another state."}, "notes": ["A learned potential took the relaxation's first steps, and DFT finished it. No distortion of lower symmetry was looked for, except any that an order of spins or orbitals brings, so the crystal may be unstable against one.", "The values with spin–orbit coupling rest on a further run, with no atom moved. All the others leave it out.", "The hull is built from a list of measured and predicted phases of these elements, in the same method. Most of those were relaxed by a learned potential and then loosely by DFT, which in a few left the potential's cell as it was.", "In our tests the cohesive energies of 22 transition metals missed by 0.4 eV per atom on average, and a compound carries its elements' errors in proportion.", "The states at the Fermi level are averaged over about 0.1 eV.", "The formation energy is relative to hcp Hf, bcc Mo and hcp Zn.", "Our list of phases has no other structure of this formula, so none was compared."], "structure": {"cell": {"a": 7.071}, "sites": [["Hf", "4a", 0, 0, 0], ["Mo", "4c", 0.25, 0.25, 0.25], ["Zn", "16e", 0.6244, 0.6244, 0.6244]], "relaxed_in": "r²SCAN", "before_relaxation": {"source": "a calculated one from the Open Quantum Materials Database", "space_group": "F-43m", "cell": {"a": 7.119}, "sites": [["Hf", "4a", 0, 0, 0], ["Mo", "4c", 0.25, 0.25, 0.25], ["Zn", "16e", 0.6244, 0.6244, 0.6244]]}}, "values": {"formation_energy_eV_per_atom": -0.205, "energy_above_hull_meV_per_atom": 0, "cohesive_energy_eV_per_atom": 3.18, "band_gap_eV": 0.0, "states_at_fermi_level_per_eV_per_atom": 0.41, "unenhanced_sommerfeld_coefficient_mJ_per_K2_per_mol_of_atoms": 0.96, "density_g_per_cm3": 10.07, "volume_Å3_per_atom": 14.73, "magnetic_order": "none", "formation_energy_with_spin_orbit_eV_per_atom": -0.205, "band_gap_with_spin_orbit_eV": 0.0, "states_at_fermi_level_with_spin_orbit_per_eV_per_atom": 0.42, "dimensions_of_bonding": 3, "is_polar": false, "nearest_neighbours_Å": {"Zn–Zn": 2.49, "Hf–Zn": 2.93, "Mo–Zn": 2.93}, "neighbours": {"Hf": "12 Zn at 2.93 Å and 4 Mo at 3.06 Å", "Mo": "12 Zn at 2.93 Å and 4 Hf at 3.06 Å", "Zn": "6 Zn (3 at 2.49 and 3 at 2.51 Å), 3 Mo at 2.93 Å and 3 Hf at 2.93 Å [icosahedron]"}, "lowest_mixture_of_other_formulas": [{"formula": "Hf6Zn23", "space_group": "Fm-3m", "share_of_atoms": 0.806, "formation_energy_eV_per_atom": -0.219, "structure_is_from": "Alexandria"}, {"formula": "Mo", "share_of_atoms": 0.157}, {"formula": "MoZn3", "space_group": "Pm-3m", "share_of_atoms": 0.037, "formation_energy_eV_per_atom": -0.078, "structure_is_from": "OQMD"}], "energy_above_that_mixture_meV_per_atom": -26}, "notes_on_the_results": {"notes": ["The relaxed crystal is itself among the listed phases, one from OQMD.", "No lower state came from starting with parallel or opposed spins."]}, "run_times": {"relaxation_and_ground_state": ["The learned potential PET-MAD, first guess at the structure, which DFT may not use (6 atoms): 19 s on 4 vCPUs (AMD EPYC).", "r²SCAN single point, 10 runs: from 5 s (6 atoms, 432 k-points, light settings) to 39 s (12 atoms, 256 k-points, spin-polarised, light settings) on 4 vCPUs (AMD EPYC), summing to 2.4 min.", "r²SCAN relaxation (6 atoms, 432 k-points, 5 steps): 11 s on 4 vCPUs (AMD EPYC).", "r²SCAN single point with band energies (6 atoms, 8×8×8 k-mesh, bands at 96 k-points): 12 s on 4 vCPUs (AMD EPYC).", "r²SCAN single point with density of states (6 atoms, 6×6×6 k-mesh, 12×12×12 k-mesh for the density of states): 10 s on 4 vCPUs (AMD EPYC).", "r²SCAN+SOC single point with density of states (6 atoms, 6×6×6 k-mesh, 12×12×12 k-mesh for the density of states): 19 s on 16 vCPUs (AMD EPYC).", "Together these used 18 vCPU-minutes."]}}